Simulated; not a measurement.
{"formula": "C6H2F4", "space_group": "C2/c", "property": "effective masses", "method": {"name": "r²SCAN+rVV10 without spin–orbit coupling or phonons, as the bare bands' conductivity masses, averaged over each edge's carriers at 300 K", "program": "The DFT code and BoltzTraP2 26.3.1"}, "notes": ["A carrier's mass is the harmonic mean over directions.", "The distance to the next band is the least at one k-point, among the states within 0.1 eV of the edge.", "Values are capped at 50 mₑ. A heavier mass is only rough, and the interpolation's noise can make it far too light.", "Coordinates of k are in the reciprocal axes of the conventional cell.", "The remaining notes are on the crystal's structure and ground state.", "In a crystal of molecules, the gap in r²SCAN+rVV10 was typically 35 to 45% narrower than by G₀W₀ in our tests."], "caution": "Some of these results are doubtful; see the notes after them.", "structure": {"cell": {"a": 18.313, "b": 6.881, "c": 8.834, "beta": 113.84}, "sites": [["C", "8f", 0.0771, 0.2049, 0.2112], ["C", "8f", 0.0946, 0.3909, 0.2771], ["C", "8f", 0.1075, 0.0429, 0.3087], ["C", "8f", 0.1433, 0.4148, 0.4431], ["C", "8f", 0.1565, 0.0671, 0.4757], ["C", "8f", 0.1734, 0.2519, 0.5412], ["H", "8f", 0.0923, 0.1005, 0.7547], ["H", "8f", 0.1814, 0.0565, 0.0555], ["F", "8f", 0.0293, 0.1889, 0.0506], ["F", "8f", 0.064, 0.4539, 0.6822], ["F", "8f", 0.1607, 0.4069, 0.0066], ["F", "8f", 0.2199, 0.2795, 0.7021]], "relaxed_in": "r²SCAN+rVV10", "starting_structure": "a measured one from the Crystallography Open Database"}, "values": {"electron_mass_mₑ": 2.6, "electron_masses_by_direction_mₑ": {"at 19° from the normal to the bc plane": 1.5, "at 19° from c": 2.4, "along b": 17}, "electron_density_of_states_mass_mₑ": 4.8, "effective_density_of_conduction_states_at_300_K_per_cm3": 2.7e+20, "conduction_bottom_at": "zone-boundary point k = (1, 0, 0)", "distance_to_the_next_conduction_band_eV": 0.2, "hole_mass_mₑ": 3.5, "hole_masses_by_direction_mₑ": {"at 5° from the normal to the bc plane": 1.2, "at 5° from c": 47, "along b": "over 50"}, "hole_density_of_states_mass_mₑ": 11, "effective_density_of_valence_states_at_300_K_per_cm3": 9.1e+20, "valence_top_at": "near k = (1, 0.33, 0)", "distance_to_the_next_valence_band_eV": 0.05}, "ground_state": {"method": "r²SCAN+rVV10", "program": "dft", "energy_above_hull_meV_per_atom": 332, "magnetic_order": "none"}, "notes_on_the_results": {"notes": ["The conduction band comes within 0.02 eV of its bottom at a point near k = (1, 0.33, 0) too.", "Holes, whose edge lies at a point near k = (1, 0.33, 0): 1.22 mₑ at 5° from the normal to the bc plane, 46.8 at 5° from c and 79 along b, with a harmonic mean of 3.51. Their density-of-states mass, with all bands and valleys, is 11.0 mₑ. At the edge's own wavevector, the next band lies 0.42 eV lower. Among the states within 0.1 eV of the edge, that vertical distance falls to about 0.05 eV.", "The remaining notes are on the crystal's structure and ground state.", "Its volume ends 8% smaller than in the measured structure from which it began. The calculation leaves out thermal and zero-point expansion.", "Another structure of this formula, a measured one (COD 7212333) in space group P2_1/c, made of separate C₆H₂F₄ molecules whose atoms are bonded differently, lies 10 meV per atom below the crystal."], "on_the_method": {"known_error": "We have no test on crystals of molecules or on bands as narrow as its holes', whose masses depend strongly on the functional, and whose real carriers often hop as small polarons."}}, "run_times": {"this_property": ["r²SCAN+rVV10 single point with band energies, 7 runs (48 atoms, 24 k-points): from 7 s (bands at 2 k-points) to 2.3 min (bands at 320 k-points) on 16 vCPUs, summing to 5.2 min.", "BoltzTraP2, band interpolation and Boltzmann transport (48 atoms, 6 bands, 763 irreducible k-points): 23 s on 4 vCPUs (AMD EPYC).", "Together these used 84 vCPU-minutes."]}}